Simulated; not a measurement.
{"formula": "K3Na3ScCl8", "space_group": "R-3m", "property": "relaxed structure and formation energy", "method": {"name": "r²SCAN+rVV10", "program": "dft"}, "notes": ["A learned potential took the relaxation's first steps, and DFT finished it. No distortion of lower symmetry was looked for, except any that an order of spins or orbitals brings, so the crystal may be unstable against one.", "The hull is built from a list of measured and predicted phases of these elements, in the same method. Most of those were relaxed by a learned potential and then loosely by DFT, which in a few left the potential's cell as it was.", "In our tests the cohesive energies of 22 transition metals missed by 0.4 eV per atom on average, and a compound carries its elements' errors in proportion.", "A label such as Cl1 counts that element's sites, in the structure's order.", "The formation energy is relative to bcc K, bcc Na, hcp Sc (ferromagnetic in r²SCAN+rVV10, unlike the real metal; the moments lower that metal by about 40 meV per Sc atom) and Cl₂ molecules.", "Our list of phases has no other structure of this formula, so none was compared.", "Its gap is called direct or indirect in the zone of the magnetic cell, which is twice as large as the crystal's primitive cell and folds its bands.", "Without a U, the gap in r²SCAN+rVV10 of a compound with moments on an open d shell can be several times too narrow.", "r²SCAN+rVV10 can choose the wrong magnetic order, or give one to a crystal that really has none."], "caution": "Some of these results are doubtful; see the notes after them.", "values": {"formation_energy_eV_per_atom": -2.196, "energy_above_hull_meV_per_atom": 51, "cohesive_energy_eV_per_atom": 3.59, "band_gap_eV": 0.7, "gap_is_direct": false, "least_direct_gap_eV": 0.76, "density_g_per_cm3": 2.13, "volume_Å3_per_atom": 26.77, "magnetic_order": "antiferromagnetic", "kind_of_order_is_decided_in_this_method": false, "net_moment_μB_per_formula_unit": 0.0, "dimensions_of_bonding": 3, "is_polar": false, "nearest_neighbours_Å": {"Sc–Cl": 2.64, "Na–Cl": 2.81, "K–Cl": 3.05}, "neighbours": {"K": "6 Cl (2 at 3.05 and 4 at 3.09 Å) [KCl₆ octahedron, angles 77 to 103°]", "Na": "6 Cl at 2.81 Å [NaCl₆ octahedron, angles 80 to 100°]", "Sc": "6 Cl at 2.64 Å [ScCl₆ octahedron, angles 86 to 94°]", "Cl1": "3 Na at 2.81 Å and 3 K at 3.05 Å", "Cl2": "1 Sc at 2.64 Å, 2 Na at 2.81 Å and 2 K at 3.09 Å"}, "lowest_mixture_of_other_formulas": [{"formula": "K3ScCl6", "space_group": "P2_1/c", "share_of_atoms": 0.444, "formation_energy_eV_per_atom": -2.438, "structure_is_from": "the Materials Project"}, {"formula": "NaCl", "space_group": "Fm-3m", "share_of_atoms": 0.4, "formation_energy_eV_per_atom": -2.147, "structure_is_from": "the Materials Project"}, {"formula": "KCl", "space_group": "Fm-3m", "share_of_atoms": 0.133, "formation_energy_eV_per_atom": -2.288, "structure_is_from": "the Materials Project"}, {"formula": "Sc", "share_of_atoms": 0.022}], "energy_above_that_mixture_meV_per_atom": 51}, "structure": {"cell": {"a": 8.141, "c": 20.988}, "sites": [["K", "9d", 0.5, 0, 0.5], ["Na", "9e", 0.5, 0, 0], ["Sc", "3a", 0, 0, 0], ["Cl", "6c", 0, 0, 0.2597], ["Cl", "18h", 0.1576, 0.8424, 0.0678]], "relaxed_in": "r²SCAN+rVV10", "before_relaxation": {"source": "a calculated one from the Alexandria database", "space_group": "R-3m", "cell": {"a": 8.344, "c": 21.351}, "sites": [["K", "9d", 0.5, 0, 0.5], ["Na", "9e", 0.5, 0, 0], ["Sc", "3a", 0, 0, 0], ["Cl", "6c", 0, 0, 0.259], ["Cl", "18h", 0.1546, 0.8454, 0.0671]]}}, "notes_on_the_results": {"notes": ["Through its 6 Cl, Na shares edges with 4 Na and 2 Sc. Through its 6 Cl, Sc shares edges with 6 Na. That count leaves out K.", "The magnetic order is undecided, since the lowest states are too close to rank with confidence. The spins lie 8.1 Å or more apart and hardly couple, so they would be paramagnetic at all but the lowest temperatures."], "on_the_method": {"known_error": "On compounds with a large volume per atom in our tests, it missed measured formation enthalpies by 0.06 eV per atom and volumes by 1.7% on average. Its competing phases and elements may have used any of our builds. Put on one zero, their energies agreed within 0.13 meV per atom in nine of ten, but about one magnetic run in fifty ended in another state."}}, "run_times": {"relaxation_and_ground_state": ["The learned potential PET-MAD, first guess at the structure, which DFT may not use (15 atoms): 25 s on 4 vCPUs (Intel Xeon).", "r²SCAN+rVV10 single point, 2 runs (15 atoms): 12 s (3×3×3 k-mesh, spin-polarised) and 13 s (4×4×4 k-mesh, light settings) on 4 vCPUs (Intel Xeon).", "r²SCAN+rVV10 single point, 7 runs (spin-polarised): from 5 s (30 atoms, 32 k-points, light settings) to 45 s (30 atoms, 64 k-points) on 16 vCPUs, summing to 1.8 min.", "r²SCAN+rVV10 relaxation (15 atoms, 4×4×4 k-mesh, spin-polarised, 5 steps): 7 s on 16 vCPUs (AMD EPYC).", "r²SCAN+rVV10 single point with band energies, 2 runs (30 atoms, 64 k-points, spin-polarised): 56 s (bands at 25 k-points) and 2.2 min (bands at 84 k-points) on 16 vCPUs (Intel Xeon).", "Together these used 84 vCPU-minutes."]}}